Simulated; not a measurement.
{"formula": "Sc3AgAu", "space_group": "Cmcm", "property": "plasma frequency and Fermi velocity", "method": {"name": "r²SCAN", "program": "The DFT code and BoltzTraP2 26.3.1", "known_error": "In our tests on 28 metals, its plasma frequencies missed the measured ones by 13% in the median and were mostly too high, most of all in the magnets Fe and FeSn, at 1.7 and 2.6 times the measured."}, "notes": ["BoltzTraP2 interpolated the bands from 1568 irreducible k-points. The sums over the Fermi surface are at 300 K, without spin–orbit coupling. The plasma frequency is Drude's, unscreened. All electrons are taken to have one mean free path λ, which isn't calculated. Correlations that make electrons heavier are left out.", "These are the figures of the magnetic order that is given, and can change much with that order.", "The remaining notes are on the crystal's structure and ground state.", "r²SCAN can give a metal moments that are too large, or that the real one lacks, and can choose the wrong order."], "structure": {"cell": {"a": 4.774, "b": 18.134, "c": 4.775}, "sites": [["Sc", "4c", 0, 0.0615, 0.25], ["Sc", "4c", 0, 0.25, 0.25], ["Sc", "4c", 0, 0.4388, 0.25], ["Ag", "4c", 0, 0.6515, 0.25], ["Au", "4c", 0, 0.8445, 0.25]], "relaxed_in": "r²SCAN", "starting_structure": "a calculated one from the Alexandria database"}, "values": {"plasma_frequency_eV": 3.06, "rms_fermi_velocity_1e5_m_per_s": 3.09, "resistivity_times_mean_free_path_1e-16_ohm_m2": 17.9, "lowest_plasma_frequency_eV": 1.57, "highest_plasma_frequency_eV": 3.65, "resistivity_times_mean_free_path_along_best_axis_1e-16_ohm_m2": 12.9, "resistivity_times_mean_free_path_along_worst_axis_1e-16_ohm_m2": 53.6}, "ground_state": {"method": "r²SCAN", "program": "dft", "energy_above_hull_meV_per_atom": 80, "magnetic_order": "antiferromagnetic"}, "notes_on_the_results": {"notes": ["The plasma frequency is 3.65 eV along c, 3.51 along a and 1.57 along b, with a root mean square of 3.06. On their own k-mesh, these sums have 0.78 states per eV and atom at the Fermi level.", "The resistivity times λ is 12.9 × 10⁻¹⁶ Ω m² along c, 14.1 along a and 53.6 along b, with a harmonic mean of 17.9."]}, "run_times": {"this_property": ["r²SCAN single point with band energies, 14 runs (20 atoms, 280 k-points, spin-polarised): from 51 s (bands at 48 k-points) to 5.0 min (bands at 320 k-points) on 16 vCPUs, summing to 39 min.", "BoltzTraP2, band interpolation and Boltzmann transport, 5 runs (20 atoms): from 6 s (24 bands, 48 irreducible k-points) to 34 s (26 bands, 1,568 irreducible k-points) on 4 vCPUs (AMD EPYC), summing to 62 s.", "Together these used 11 vCPU-hours."]}}